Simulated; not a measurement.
{"material": "amorphous Ta₁O₂.₁₄N₀.₂₄ on SiGe₃", "family": "amorphous insulators on silicon, germanium and other cubic channels", "design": {"channel": "SiGe3", "host": "Ta", "guest": null, "share": 0.2, "nitrogen": 0.1}, "what": "one periodic stack of amorphous Ta₁O₂.₁₄N₀.₂₄ and SiGe₃(001), with two interfaces", "formula": "Ta36Ge64N10O91Si24", "method": "A stack is periodic, with two abrupt interfaces on SiGe₃(001), and has no native oxide, interlayer, hydrogen or fixed charge. The insulator has just enough extra anions to take the electrons of the faces' cut bonds. The channel is an unstrained, ordered cell of eight atoms, and not a random alloy. The insulator was melted and quenched between the faces by the learned potential PET-MAD, with every mass set to 25 u, under restraints that keep the channel whole, its back bonds free of anions, the anions apart and the film unpolarised. Then r²SCAN relaxed it for up to about eight steps at one k-point, with the channel's inner planes held, and lined up the two sides by the potentials at their atoms. The insulator's edges are medians over 6 cells of the glass alone, which PET-MAD quenched and r²SCAN relaxed. They are from PBE0 with 1/ε∞ of exact exchange, in one snapshot of PET-MAD's zero-point and 300 K vibrations. The channel's edges are HSE06's at r²SCAN's lattice, with the valence edge raised as spin–orbit coupling raises r²SCAN's. The code is our DFT code, but for the channel's lattice and spin–orbit shift and the glass's ε∞, which are VASP's.", "check_against_measurements": {"summary": "This method failed its check, against internal photoemission from one group on 12 channels and photoemission from seven groups on silicon. Between channels, a change in the insulator's conduction edge over the channel's valence edge was 0.68 eV off (root mean square), where 0.5 was allowed and predicting no change gives 0.70. A change of insulator was 0.69 eV off for electrons, against 0.64, and 0.87 for holes, against 0.92. Without silica, both were about twice as far off as predicting no change. Against internal photoemission, the conduction edges of insulators other than silica lay 0.5 eV too low on silicon, on average, and 0.5 eV too high on germanium. Barriers for holes were 0.7 eV too high on average, and Al₂O₃'s and HfO₂'s on silicon 0.9 to 2.3 eV too high. Nine of the alloy channels weren't compared, SiGe among them. The channel's gap, which the barrier for electrons subtracts, is unchecked, as are the density, the permittivity and the bonds.", "properties": {}}, "caveats": ["The potential feels no long-range field, and it sets where the ions near the interface end up, and so the interface's dipole. Melting eight pairs again in r²SCAN moved their mean barriers by up to 0.7 eV, and the standard errors leave that out.", "A stack has a gap if r²SCAN gives it over 0.3 eV at its one k-point. The others are averaged in, and the mean is unsound if they are the majority.", "By our own rule, a cell is partly crystallised if its cations' strongest Bragg peak is over half a perfect crystal's. Glassy ones have 0.15 to 0.4 of it, and some lie between.", "The hybrid's gaps of these glasses can miss those of real films by about 2 eV either way. Silica's is 9.9 eV against a measured 8.9 (Afanas'ev and Stesmans, 2000)."], "this_stack": {"electron_barrier_ev": 0.699, "hole_barrier_ev": 3.266, "r2scan_gap_at_one_k_point_ev": 0.724}, "mean_of_all_stacks": {"electron_barrier_ev": 0.939, "hole_barrier_ev": 3.028, "percent_with_a_gap": 100.0}, "partly_crystallised": false, "strongest_bragg_peak_of_the_cations": 0.196, "mean_atom_of_the_channel_faces": {"bonds_to_insulator_anions": 2.0, "bonds_to_insulator_cations": 0.0, "bonds_along_the_face": 0.0, "share_with_under_four_bonds": 0.062}, "largest_force_left_ev_angstrom": 0.098, "quench_ps": 14.1, "structure_from_learned_potential": {"lattice_angstrom": [[11.229, 0.0, 0.0], [0.0, 11.229, 0.0], [0.0, 0.0, 33.604]], "sites_fractional": [["Ge", 0.0496, 0.0831, 0.4275], ["Ge", 0.2625, 0.285, 0.4135], ["Ge", 0.0029, 0.4749, 0.4118], ["Ge", 0.2853, 0.7774, 0.4233], ["Ge", 0.4792, 0.9753, 0.4089], ["Ge", 0.7833, 0.2968, 0.4275], ["Ge", 0.4879, 0.5029, 0.4108], ["Ge", 0.7085, 0.7013, 0.4193], ["Ge", 0.3787, 0.1382, 0.3754], ["Ge", 0.3695, 0.6389, 0.3717], ["Ge", 0.8738, 0.1324, 0.3824], ["Ge", 0.8709, 0.617, 0.3774], ["Si", 0.1335, 0.3794, 0.3663], ["Si", 0.1306, 0.8939, 0.3865], ["Si", 0.6353, 0.3804, 0.3778], ["Si", 0.6362, 0.8694, 0.3764], ["Si", 0.2484, 0.002, 0.3375], ["Si", 0.2544, 0.5077, 0.3313], ["Si", 0.7559, 0.0016, 0.3373], ["Si", 0.7499, 0.4999, 0.334], ["Ge", 0.9975, 0.248, 0.334], ["Ge", 0.0037, 0.7598, 0.3404], ["Ge", 0.5114, 0.2563, 0.335], ["Ge", 0.5064, 0.7562, 0.3331], ["Ge", 0.1264, 0.1236, 0.2924], ["Ge", 0.3736, 0.3764, 0.2924], ["Ge", 0.1264, 0.6236, 0.2924], ["Ge", 0.3736, 0.8764, 0.2924], ["Ge", 0.6264, 0.1236, 0.2924], ["Ge", 0.8736, 0.3764, 0.2924], ["Ge", 0.6264, 0.6236, 0.2924], ["Ge", 0.8736, 0.8764, 0.2924], ["Ge", 0.0014, 0.9986, 0.2497], ["Ge", 0.2486, 0.2514, 0.2497], ["Ge", 0.0014, 0.4986, 0.2497], ["Ge", 0.2486, 0.7514, 0.2497], ["Ge", 0.5014, 0.9986, 0.2497], ["Ge", 0.7486, 0.2514, 0.2497], ["Ge", 0.5014, 0.4986, 0.2497], ["Ge", 0.7486, 0.7514, 0.2497], ["Ge", 0.3736, 0.1236, 0.2079], ["Ge", 0.3736, 0.6236, 0.2079], ["Ge", 0.8736, 0.1236, 0.2079], ["Ge", 0.8736, 0.6236, 0.2079], ["Si", 0.1264, 0.3764, 0.2079], ["Si", 0.1264, 0.8764, 0.2079], ["Si", 0.6264, 0.3764, 0.2079], ["Si", 0.6264, 0.8764, 0.2079], ["Si", 0.2486, 0.9986, 0.1671], ["Si", 0.2486, 0.4986, 0.1671], ["Si", 0.7486, 0.9986, 0.1671], ["Si", 0.7486, 0.4986, 0.1671], ["Ge", 0.0014, 0.2514, 0.1671], ["Ge", 0.0014, 0.7514, 0.1671], ["Ge", 0.5014, 0.2514, 0.1671], ["Ge", 0.5014, 0.7514, 0.1671], ["Ge", 0.1264, 0.1236, 0.1253], ["Ge", 0.3736, 0.3764, 0.1253], ["Ge", 0.1264, 0.6236, 0.1253], ["Ge", 0.3736, 0.8764, 0.1253], ["Ge", 0.6264, 0.1236, 0.1253], ["Ge", 0.8736, 0.3764, 0.1253], ["Ge", 0.6264, 0.6236, 0.1253], ["Ge", 0.8736, 0.8764, 0.1253], ["Ge", 0.0049, 0.9968, 0.0802], ["Ge", 0.2516, 0.2477, 0.0828], ["Ge", 0.0026, 0.498, 0.0859], ["Ge", 0.2545, 0.7477, 0.0813], ["Ge", 0.5016, 0.9963, 0.0844], ["Ge", 0.7532, 0.244, 0.082], ["Ge", 0.5027, 0.4972, 0.0799], ["Ge", 0.7526, 0.7473, 0.0822], ["Ge", 0.3566, 0.0977, 0.0436], ["Ge", 0.3703, 0.6153, 0.0358], ["Ge", 0.8713, 0.1142, 0.0367], ["Ge", 0.8761, 0.6109, 0.0432], ["Si", 0.1221, 0.3769, 0.0453], ["Si", 0.1435, 0.8822, 0.0393], ["Si", 0.6265, 0.3631, 0.0405], ["Si", 0.6274, 0.8739, 0.0435], ["Si", 0.2759, 0.9474, 0.9836], ["Si", 0.218, 0.5004, 0.9988], ["Si", 0.7121, 0.0136, 0.9996], ["Si", 0.7777, 0.4622, 0.0041], ["Ge", 0.9888, 0.2694, 0.001], ["Ge", 0.0281, 0.7231, 0.007], ["Ge", 0.5, 0.213, 0.0051], ["Ge", 0.4934, 0.7685, 0.9995], ["N", 0.455, 0.8274, 0.7842], ["O", 0.6505, 0.6585, 0.6599], ["Ta", 0.7765, 0.2761, 0.9054], ["O", 0.807, 0.921, 0.6435], ["O", 0.5686, 0.1127, 0.7168], ["Ta", 0.5128, 0.9614, 0.7343], ["O", 0.2227, 0.5136, 0.7217], ["O", 0.4432, 0.5486, 0.7717], ["O", 0.783, 0.7474, 0.4637], ["O", 0.238, 0.7277, 0.7491], ["Ta", 0.503, 0.7308, 0.6377], ["Ta", 0.7374, 0.9126, 0.5873], ["Ta", 0.8173, 0.7319, 0.5182], ["O", 0.43, 0.3297, 0.7223], ["O", 0.7426, 0.6754, 0.8941], ["Ta", 0.5486, 0.851, 0.838], ["O", 0.6307, 0.977, 0.7796], ["O", 0.1828, 0.6043, 0.6483], ["O", 0.8686, 0.094, 0.7931], ["Ta", 0.0193, 0.7285, 0.5813], ["N", 0.0066, 0.7381, 0.8728], ["Ta", 0.2067, 0.0161, 0.7042], ["O", 0.2376, 0.6446, 0.9107], ["Ta", 0.7479, 0.4699, 0.7918], ["Ta", 0.3592, 0.6884, 0.7832], ["Ta", 0.8483, 0.7313, 0.8526], ["O", 0.8259, 0.1519, 0.9377], ["O", 0.0572, 0.3352, 0.705], ["N", 0.3546, 0.419, 0.4374], ["O", 0.6429, 0.0579, 0.5822], ["O", 0.1757, 0.7917, 0.5745], ["O", 0.6032, 0.8314, 0.6084], ["O", 0.2891, 0.3613, 0.7776], ["Ta", 0.4751, 0.3815, 0.778], ["O", 0.1062, 0.5491, 0.4429], ["O", 0.2085, 0.1781, 0.7183], ["O", 0.9247, 0.8442, 0.8073], ["O", 0.3614, 0.8122, 0.6229], ["Ta", 0.4457, 0.4782, 0.5615], ["O", 0.9828, 0.7495, 0.5237], ["O", 0.6029, 0.4634, 0.8169], ["O", 0.253, 0.247, 0.8897], ["O", 0.0434, 0.2039, 0.5437], ["Ta", 0.3091, 0.9774, 0.8022], ["O", 0.8515, 0.3387, 0.7949], ["O", 0.8277, 0.9104, 0.7308], ["O", 0.7514, 0.5604, 0.7448], ["O", 0.4749, 0.3079, 0.5747], ["Ta", 0.256, 0.662, 0.6946], ["O", 0.9044, 0.305, 0.8713], ["O", 0.0868, 0.2401, 0.9604], ["O", 0.0494, 0.5682, 0.5878], ["O", 0.4216, 0.9688, 0.8439], ["Ta", 0.6332, 0.5891, 0.9259], ["Ta", 0.0014, 0.1121, 0.5872], ["O", 0.4189, 0.2502, 0.9608], ["Ta", 0.3567, 0.594, 0.8771], ["O", 0.8004, 0.2502, 0.6979], ["Ta", 0.2714, 0.2941, 0.8317], ["O", 0.618, 0.1175, 0.9864], ["O", 0.1623, 0.9076, 0.8121], ["O", 0.256, 0.3734, 0.6597], ["Ta", 0.1631, 0.4619, 0.6172], ["O", 0.8703, 0.3711, 0.9806], ["O", 0.526, 0.863, 0.6922], ["O", 0.4148, 0.6523, 0.6845], ["O", 0.0426, 0.97, 0.7027], ["O", 0.2619, 0.0285, 0.6536], ["O", 0.747, 0.9407, 0.9591], ["O", 0.9472, 0.1574, 0.6391], ["O", 0.355, 0.5315, 0.5188], ["O", 0.7099, 0.3131, 0.4759], ["N", 0.3918, 0.8868, 0.4387], ["O", 0.5554, 0.7156, 0.9531], ["O", 0.2778, 0.6801, 0.4645], ["O", 0.786, 0.5733, 0.5269], ["O", 0.9133, 0.3733, 0.5166], ["O", 0.8706, 0.4642, 0.6627], ["Ta", 0.9205, 0.8616, 0.6773], ["N", 0.7363, 0.3051, 0.5711], ["O", 0.2208, 0.8359, 0.9587], ["Ta", 0.7584, 0.5676, 0.6874], ["O", 0.1262, 0.607, 0.9857], ["O", 0.7089, 0.554, 0.9745], ["O", 0.4439, 0.2833, 0.8224], ["N", 0.9327, 0.3533, 0.4396], ["O", 0.1365, 0.9169, 0.8956], ["O", 0.478, 0.5988, 0.6006], ["O", 0.2177, 0.8289, 0.6828], ["Ta", 0.2012, 0.8796, 0.6233], ["O", 0.845, 0.7589, 0.5827], ["Ta", 0.0303, 0.9216, 0.8521], ["O", 0.3024, 0.4535, 0.8554], ["Ta", 0.6359, 0.2707, 0.7017], ["O", 0.2797, 0.4341, 0.5818], ["O", 0.6005, 0.2341, 0.6468], ["O", 0.0976, 0.2974, 0.8167], ["O", 0.6148, 0.9313, 0.8839], ["N", 0.861, 0.9245, 0.8771], ["O", 0.6951, 0.1627, 0.8766], ["Ta", 0.7996, 0.9446, 0.7822], ["O", 0.7116, 0.8111, 0.8197], ["O", 0.8845, 0.008, 0.5719], ["O", 0.2571, 0.072, 0.9594], ["O", 0.9865, 0.7658, 0.9569], ["O", 0.4147, 0.9052, 0.9883], ["O", 0.0202, 0.0907, 0.8508], ["O", 0.5849, 0.4708, 0.5323], ["Ta", 0.9434, 0.3092, 0.6683], ["Ta", 0.2539, 0.241, 0.945], ["Ta", 0.2505, 0.5124, 0.4729], ["Ta", 0.7498, 0.3993, 0.5236], ["O", 0.4924, 0.7116, 0.8609], ["O", 0.4809, 0.53, 0.9093], ["O", 0.7124, 0.8583, 0.5339], ["O", 0.1336, 0.0186, 0.5943], ["O", 0.264, 0.1308, 0.814], ["O", 0.594, 0.6016, 0.4376], ["O", 0.158, 0.3861, 0.4965], ["O", 0.0436, 0.3466, 0.6214], ["O", 0.6929, 0.4198, 0.9132], ["O", 0.8325, 0.5831, 0.8235], ["Ta", 0.9526, 0.2256, 0.8236], ["N", 0.0344, 0.8185, 0.6339], ["O", 0.8754, 0.7043, 0.6898], ["O", 0.969, 0.1141, 0.4732], ["O", 0.285, 0.6806, 0.8321], ["N", 0.3404, 0.9917, 0.744], ["O", 0.6469, 0.4358, 0.6879], ["O", 0.2513, 0.4114, 0.9625], ["Ta", 0.1142, 0.7647, 0.9207], ["Ta", 0.6097, 0.2214, 0.5918], ["Ta", 0.749, 0.0075, 0.9063], ["O", 0.6322, 0.3333, 0.7583], ["Ta", 0.0298, 0.2734, 0.4887], ["Ta", 0.2525, 0.3468, 0.7139], ["N", 0.1546, 0.2036, 0.4452]]}, "structure_after_r2scan": {"lattice_angstrom": [[11.229, 0.0, 0.0], [0.0, 11.229, 0.0], [0.0, 0.0, 33.604]], "sites_fractional": [["Ge", 0.0477, 0.0778, 0.4252], ["Ge", 0.2572, 0.2823, 0.412], ["Ge", 0.9979, 0.4761, 0.4105], ["Ge", 0.281, 0.7737, 0.42], ["Ge", 0.4739, 0.977, 0.4101], ["Ge", 0.778, 0.2945, 0.4237], ["Ge", 0.4856, 0.5024, 0.4094], ["Ge", 0.7037, 0.7029, 0.4165], ["Ge", 0.3799, 0.1398, 0.3758], ["Ge", 0.3681, 0.6367, 0.3706], ["Ge", 0.8735, 0.1294, 0.3816], ["Ge", 0.8681, 0.6184, 0.3767], ["Si", 0.1294, 0.3801, 0.3661], ["Si", 0.1297, 0.8931, 0.3859], ["Si", 0.6328, 0.3814, 0.3764], ["Si", 0.6277, 0.8692, 0.376], ["Si", 0.2495, 0.0027, 0.3373], ["Si", 0.2519, 0.5052, 0.3308], ["Si", 0.7532, 0.9997, 0.3369], ["Si", 0.7494, 0.5006, 0.3331], ["Ge", 0.9954, 0.2477, 0.3333], ["Ge", 0.0031, 0.7604, 0.3394], ["Ge", 0.5104, 0.2559, 0.3342], ["Ge", 0.5043, 0.7542, 0.332], ["Ge", 0.1264, 0.1236, 0.2924], ["Ge", 0.3736, 0.3764, 0.2924], ["Ge", 0.1264, 0.6236, 0.2924], ["Ge", 0.3736, 0.8764, 0.2924], ["Ge", 0.6264, 0.1236, 0.2924], ["Ge", 0.8736, 0.3764, 0.2924], ["Ge", 0.6264, 0.6236, 0.2924], ["Ge", 0.8736, 0.8764, 0.2924], ["Ge", 0.0014, 0.9986, 0.2497], ["Ge", 0.2486, 0.2514, 0.2497], ["Ge", 0.0014, 0.4986, 0.2497], ["Ge", 0.2486, 0.7514, 0.2497], ["Ge", 0.5014, 0.9986, 0.2497], ["Ge", 0.7486, 0.2514, 0.2497], ["Ge", 0.5014, 0.4986, 0.2497], ["Ge", 0.7486, 0.7514, 0.2497], ["Ge", 0.3736, 0.1236, 0.2079], ["Ge", 0.3736, 0.6236, 0.2079], ["Ge", 0.8736, 0.1236, 0.2079], ["Ge", 0.8736, 0.6236, 0.2079], ["Si", 0.1264, 0.3764, 0.2079], ["Si", 0.1264, 0.8764, 0.2079], ["Si", 0.6264, 0.3764, 0.2079], ["Si", 0.6264, 0.8764, 0.2079], ["Si", 0.2486, 0.9986, 0.1671], ["Si", 0.2486, 0.4986, 0.1671], ["Si", 0.7486, 0.9986, 0.1671], ["Si", 0.7486, 0.4986, 0.1671], ["Ge", 0.0014, 0.2514, 0.1671], ["Ge", 0.0014, 0.7514, 0.1671], ["Ge", 0.5014, 0.2514, 0.1671], ["Ge", 0.5014, 0.7514, 0.1671], ["Ge", 0.1264, 0.1236, 0.1253], ["Ge", 0.3736, 0.3764, 0.1253], ["Ge", 0.1264, 0.6236, 0.1253], ["Ge", 0.3736, 0.8764, 0.1253], ["Ge", 0.6264, 0.1236, 0.1253], ["Ge", 0.8736, 0.3764, 0.1253], ["Ge", 0.6264, 0.6236, 0.1253], ["Ge", 0.8736, 0.8764, 0.1253], ["Ge", 0.0037, 0.997, 0.0803], ["Ge", 0.2503, 0.2482, 0.0823], ["Ge", 0.0015, 0.4985, 0.086], ["Ge", 0.2534, 0.7469, 0.0811], ["Ge", 0.4991, 0.998, 0.0843], ["Ge", 0.7516, 0.245, 0.0817], ["Ge", 0.5016, 0.4975, 0.0798], ["Ge", 0.7515, 0.7465, 0.0822], ["Ge", 0.3527, 0.0969, 0.042], ["Ge", 0.3668, 0.613, 0.0347], ["Ge", 0.868, 0.1132, 0.0362], ["Ge", 0.8719, 0.606, 0.0422], ["Si", 0.1186, 0.3775, 0.0445], ["Si", 0.1379, 0.8783, 0.0388], ["Si", 0.6227, 0.3618, 0.0394], ["Si", 0.623, 0.8726, 0.0435], ["Si", 0.2674, 0.948, 0.9849], ["Si", 0.2127, 0.4999, 0.9975], ["Si", 0.7077, 0.0123, 0.0003], ["Si", 0.7702, 0.4608, 0.0022], ["Ge", 0.9844, 0.2678, 0.0003], ["Ge", 0.0226, 0.7191, 0.0073], ["Ge", 0.4973, 0.2113, 0.0046], ["Ge", 0.4865, 0.769, 0.0002], ["N", 0.4507, 0.8426, 0.7867], ["O", 0.634, 0.666, 0.6612], ["Ta", 0.7909, 0.2868, 0.9129], ["O", 0.7936, 0.9207, 0.6419], ["O", 0.5383, 0.1222, 0.711], ["Ta", 0.4984, 0.9694, 0.7308], ["O", 0.2017, 0.5193, 0.7219], ["O", 0.4411, 0.5564, 0.766], ["O", 0.7761, 0.751, 0.4615], ["O", 0.2398, 0.7351, 0.7494], ["Ta", 0.488, 0.7324, 0.636], ["Ta", 0.7238, 0.9134, 0.5848], ["Ta", 0.8068, 0.7331, 0.5158], ["O", 0.4156, 0.3383, 0.7202], ["O", 0.7274, 0.6828, 0.8929], ["Ta", 0.5341, 0.8598, 0.8449], ["O", 0.6301, 0.9904, 0.7685], ["O", 0.1668, 0.6066, 0.6483], ["O", 0.861, 0.0982, 0.7938], ["Ta", 0.0101, 0.7324, 0.578], ["N", 0.991, 0.7381, 0.8735], ["Ta", 0.1947, 0.0212, 0.703], ["O", 0.2267, 0.6411, 0.9092], ["Ta", 0.735, 0.473, 0.7917], ["Ta", 0.3628, 0.6955, 0.782], ["Ta", 0.8355, 0.7395, 0.8524], ["O", 0.8371, 0.1462, 0.9402], ["O", 0.0397, 0.3371, 0.7038], ["N", 0.3474, 0.4205, 0.4355], ["O", 0.6296, 0.0555, 0.5801], ["O", 0.1629, 0.8037, 0.5725], ["O", 0.5906, 0.8296, 0.6063], ["O", 0.2798, 0.3689, 0.7769], ["Ta", 0.4636, 0.3878, 0.776], ["O", 0.0985, 0.5531, 0.4422], ["O", 0.1976, 0.183, 0.7173], ["O", 0.9126, 0.8467, 0.8081], ["O", 0.3467, 0.8156, 0.6218], ["Ta", 0.4361, 0.4792, 0.5597], ["O", 0.9731, 0.751, 0.521], ["O", 0.587, 0.4697, 0.8149], ["O", 0.2487, 0.2443, 0.8878], ["O", 0.0268, 0.2065, 0.5418], ["Ta", 0.299, 0.9731, 0.8018], ["O", 0.8358, 0.3423, 0.8001], ["O", 0.8325, 0.9074, 0.7308], ["O", 0.7456, 0.556, 0.7429], ["O", 0.462, 0.3074, 0.5706], ["Ta", 0.2405, 0.6658, 0.6945], ["O", 0.9126, 0.3084, 0.8754], ["O", 0.0824, 0.2402, 0.9597], ["O", 0.0427, 0.5725, 0.5849], ["O", 0.3994, 0.9645, 0.8479], ["Ta", 0.6254, 0.5907, 0.9256], ["Ta", 0.9839, 0.1176, 0.5853], ["O", 0.4128, 0.2464, 0.9602], ["Ta", 0.3489, 0.5905, 0.8774], ["O", 0.781, 0.2565, 0.6967], ["Ta", 0.2649, 0.2918, 0.8312], ["O", 0.6149, 0.1153, 0.9847], ["O", 0.1504, 0.9092, 0.811], ["O", 0.2413, 0.3793, 0.6601], ["Ta", 0.1505, 0.4658, 0.6164], ["O", 0.8565, 0.3655, 0.9749], ["O", 0.5097, 0.8669, 0.6897], ["O", 0.3972, 0.6534, 0.6823], ["O", 0.031, 0.9781, 0.6983], ["O", 0.2565, 0.0299, 0.6532], ["O", 0.7442, 0.9387, 0.96], ["O", 0.9215, 0.1653, 0.6362], ["O", 0.3423, 0.5306, 0.5182], ["O", 0.6989, 0.3176, 0.4718], ["N", 0.354, 0.9108, 0.4337], ["O", 0.5452, 0.7133, 0.9535], ["O", 0.2816, 0.6765, 0.4615], ["O", 0.7752, 0.575, 0.5236], ["O", 0.9016, 0.3747, 0.5131], ["O", 0.8518, 0.4663, 0.6595], ["Ta", 0.9086, 0.8634, 0.6753], ["N", 0.722, 0.2999, 0.5659], ["O", 0.2098, 0.8385, 0.9576], ["Ta", 0.7446, 0.5716, 0.6861], ["O", 0.1216, 0.6066, 0.983], ["O", 0.7045, 0.5587, 0.9741], ["O", 0.4349, 0.2862, 0.8203], ["N", 0.9275, 0.3506, 0.4372], ["O", 0.1265, 0.9108, 0.894], ["O", 0.4671, 0.6014, 0.5997], ["O", 0.2009, 0.8311, 0.6818], ["Ta", 0.1865, 0.886, 0.6223], ["O", 0.836, 0.7617, 0.5803], ["Ta", 0.0184, 0.9237, 0.8522], ["O", 0.294, 0.4521, 0.8548], ["Ta", 0.6161, 0.2788, 0.6985], ["O", 0.2698, 0.4369, 0.5823], ["O", 0.5932, 0.2449, 0.6429], ["O", 0.0897, 0.297, 0.8153], ["O", 0.6052, 0.9467, 0.8869], ["N", 0.8523, 0.9312, 0.8776], ["O", 0.7031, 0.1778, 0.8832], ["Ta", 0.7903, 0.9511, 0.7807], ["O", 0.6942, 0.8361, 0.8206], ["O", 0.8711, 0.0087, 0.5698], ["O", 0.2485, 0.0708, 0.9588], ["O", 0.9775, 0.7653, 0.9576], ["O", 0.406, 0.9008, 0.9861], ["O", 0.0149, 0.0938, 0.8515], ["O", 0.575, 0.4748, 0.5311], ["Ta", 0.9255, 0.3132, 0.6667], ["Ta", 0.2496, 0.2386, 0.9439], ["Ta", 0.2434, 0.5116, 0.4706], ["Ta", 0.7403, 0.3998, 0.5193], ["O", 0.4845, 0.7148, 0.8645], ["O", 0.4741, 0.5266, 0.9088], ["O", 0.6977, 0.8571, 0.5321], ["O", 0.1178, 0.0278, 0.5954], ["O", 0.2615, 0.131, 0.8114], ["O", 0.5907, 0.6034, 0.4356], ["O", 0.1502, 0.3814, 0.4927], ["O", 0.0313, 0.3499, 0.6207], ["O", 0.6951, 0.4263, 0.913], ["O", 0.8114, 0.5947, 0.8215], ["Ta", 0.9451, 0.2293, 0.826], ["N", 0.0223, 0.8204, 0.6317], ["O", 0.8643, 0.7049, 0.6869], ["O", 0.9651, 0.1107, 0.4707], ["O", 0.2878, 0.676, 0.8301], ["N", 0.3246, 0.99, 0.7431], ["O", 0.6281, 0.4428, 0.6854], ["O", 0.2468, 0.4103, 0.9612], ["Ta", 0.1057, 0.7617, 0.9219], ["Ta", 0.5956, 0.2206, 0.5881], ["Ta", 0.7478, 0.0176, 0.9093], ["O", 0.6191, 0.3373, 0.7561], ["Ta", 0.0213, 0.271, 0.485], ["Ta", 0.2366, 0.353, 0.7141], ["N", 0.1476, 0.2013, 0.4431]]}, "definitions": "The barrier for holes is the channel's valence edge less the insulator's, and that for electrons is the insulator's conduction edge less the channel's. By our own rule, the glass's valence edge passes over one filled level for every 20 anions, which in oxides usually puts it 0.2 to 0.7 eV under the highest, and with nitrogen can put it further. Its conduction edge passes over up to as many empty levels that are spread over fewer than ten atoms.", "run_times": ["r²SCAN and HSE06 on the channel's crystal in our DFT code (8 atoms): 227 s on 16 vCPUs (AMD EPYC).", "melt, quench and vibrations of the glass with PET-MAD, 6 runs (98 atoms): 808 to 2,066 s each on 4 vCPUs (AMD EPYC, Intel Xeon).", "r²SCAN relaxation of the glass in our DFT code, 6 runs (98 atoms): 106 to 384 s each on 16 vCPUs (AMD EPYC).", "levels of the glass in our DFT code, once with HSE06 and twice with dielectric-dependent PBE0, 6 runs (98 atoms): 179 to 394 s each on 16 vCPUs (AMD EPYC).", "melt and quench of the insulator on the channel with PET-MAD, 10 runs (225 atoms): 708 to 1,067 s each on 16 vCPUs (AMD EPYC, Intel Xeon).", "r²SCAN relaxation of the stack in our DFT code, 10 runs (225 atoms): 377 to 1,140 s each on 16 vCPUs (Intel Xeon)."]}